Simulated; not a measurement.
{"material": "amorphous Al₇₀Si₃₀ oxide", "nominal_atomic_percent": {"Al": 26.42, "O": 62.26, "Si": 11.32}, "how_its_cells_were_made": "The learned potential PET-MAD-S 1.6 cooled 6 melts of about 98 atoms (starting temperature 3600 to 4200 K) at 80 to 92 K/ps, with its pressure corrected to DFT's, to 45% of their starting temperature, and then to 300 K in a few ps. VASP, in r²SCAN+rVV10 without spin, then relaxed each glass's atoms and volume at 0 K. Springs kept the hot anions from pairing. So fast a quench leaves more disorder than a real glass has, and the composition may really crystallise or unmix.", "cell": "Number 4 of 6. One cell's values scatter about the glass's.", "atoms_in_the_cell": {"Al": 26, "O": 61, "Si": 11}, "structure": {"method": "A learned potential's quench, last relaxed in r²SCAN+rVV10 by our DFT code.", "cubic_cell_side_angstrom": 10.26, "positions_angstrom": {"Al": [[5.75, 10.04, 9.77], [8.18, 10.03, 1.57], [3.02, 8.58, 3.94], [2.48, 8.16, 6.59], [0.28, 3.84, 9.98], [7.69, 4.22, 8.73], [0.97, 8.7, 1.92], [1.72, 1.01, 0.73], [1.75, 5.94, 1.88], [1.54, 0.5, 4.46], [8.41, 7.92, 3.14], [5.43, 9.71, 2.47], [8.29, 4.91, 1.32], [0.63, 6.58, 4.4], [4.42, 7.59, 1.37], [1.55, 5.04, 6.58], [2.21, 8.13, 9.49], [6.98, 5.27, 3.56], [7.92, 9.07, 8.67], [8.75, 1.3, 5.05], [3.13, 3.76, 1.17], [1.13, 3.62, 4.31], [6.44, 2.38, 2.91], [8.75, 4.23, 6.13], [3.79, 1.71, 3.11], [3.96, 4.55, 4.08]], "O": [[8.71, 2.38, 6.53], [6.39, 3.19, 8.23], [7.75, 4.5, 4.83], [8.97, 2.92, 9.1], [8.0, 1.47, 2.19], [0.41, 7.08, 1.2], [5.59, 6.66, 6.89], [5.38, 1.18, 2.1], [1.54, 9.23, 7.72], [1.51, 2.28, 9.7], [7.45, 10.03, 0.02], [0.21, 4.29, 5.7], [5.33, 5.68, 4.35], [6.05, 8.58, 8.7], [1.97, 9.91, 2.93], [5.49, 6.24, 1.54], [7.06, 9.07, 2.57], [3.53, 7.89, 8.14], [4.42, 8.33, 2.97], [1.65, 4.56, 0.64], [9.77, 2.35, 3.84], [10.02, 0.72, 8.27], [7.55, 0.56, 8.02], [8.23, 8.42, 7.07], [8.87, 7.95, 9.67], [1.48, 6.72, 6.05], [2.17, 2.11, 4.08], [6.8, 7.66, 4.83], [2.91, 2.03, 1.57], [1.34, 4.13, 8.1], [3.19, 4.93, 2.55], [2.68, 4.42, 5.3], [0.26, 0.62, 5.69], [1.02, 6.97, 8.95], [2.3, 9.42, 5.33], [0.17, 1.19, 1.48], [4.8, 3.08, 3.62], [2.87, 7.18, 0.71], [1.79, 7.44, 3.23], [6.87, 1.64, 4.57], [5.02, 6.15, 9.3], [4.9, 9.18, 0.76], [0.78, 5.11, 3.33], [8.02, 6.27, 2.46], [7.04, 3.95, 2.36], [6.11, 9.73, 6.01], [9.52, 3.57, 1.39], [2.03, 1.55, 7.24], [3.89, 7.64, 5.34], [8.44, 5.13, 7.53], [9.44, 7.42, 4.42], [3.75, 3.22, 8.23], [4.65, 3.92, 0.42], [1.69, 9.51, 0.34], [9.47, 5.34, 10.09], [4.98, 1.81, 6.48], [4.87, 1.05, 9.05], [8.4, 9.86, 4.8], [7.08, 4.9, 10.23], [9.51, 9.07, 2.2], [4.48, 0.41, 4.23]], "Si": [[7.53, 8.91, 5.75], [9.46, 2.19, 2.23], [5.61, 0.86, 5.36], [2.23, 2.76, 8.29], [5.1, 2.29, 8.04], [0.91, 0.36, 7.21], [5.38, 7.0, 5.33], [8.7, 1.66, 8.04], [5.1, 7.35, 8.26], [5.51, 5.24, 0.29], [10.01, 6.89, 9.92]]}}, "density": {"method": "The volume that VASP's r²SCAN+rVV10 gave after the learned potential's quench.", "known_error": "It was 4% from the measured density (root mean square) in 45 oxide glasses and dense films.", "g_per_cm3": 3.05}, "thermal_conductivity": {"method": "Calculated by the harmonic theory of Allen and Feldman, in r²SCAN+rVV10 without spin, by our plane-wave PAW DFT code. That relaxed the cell's atoms again at its volume, to 0.003 eV/Å, and found its force constants by perturbation theory, at 500 eV and Γ. They were interpolated to 4×4×4 wavevectors, with the long-ranged forces of the Born charges. A mode's diffusivity sums its couplings to the others by the heat flux, and we gave that sum's delta function a Gaussian's standard deviation of 1.6 meV, which is four spacings of the lower half of the modes. The modes have Bose–Einstein statistics, and the structure is frozen at every temperature. Anharmonicity, the long free paths of sound waves, any electrons' heat and a film's interfaces are left out.", "known_error": "It usually reads low, and it failed its check on films. For about 55 bulk oxide glasses at room temperature, it gave a median 0.8 of the measured value, and 0.65 to 1.1 for eight in ten. About a quarter of those were measured as diffusivities, which we multiplied by our own heat capacities. For 19 oxide and nitride films the median was 0.8 too, but that range was 0.5 to 1.6, and it predicted the changes between one laboratory's films no better than assuming none. In–Zn and In–Ga–Zn oxides read 0.45 to 0.75, and no oxide of Hf or Zr could be checked. Other temperatures are nearly unchecked, and the cold values can be much lower still, as Si₃N₄'s was at 100 K.", "at_300_k_w_per_m_k": 1.34, "along_x_y_and_z_at_300_k_w_per_m_k": [1.34, 1.35, 1.33], "by_temperature_w_per_m_k": {"100 K": 0.537, "150 K": 0.832, "200 K": 1.06, "250 K": 1.22, "300 K": 1.34, "400 K": 1.5, "500 K": 1.6, "600 K": 1.66}}, "dielectric_response": {"method": "Perturbation theory in r²SCAN+rVV10 by our DFT code, on a shifted 2×2×2 mesh, with the ions' part from the harmonic modes at Γ. One soft mode can dominate that part in a cell.", "known_error": "These weren't themselves checked against measurements. In 356 oxide cells both constants were a median 2% above those of a method in VASP, whose static constant erred by about 25% against measured oxides. That one was 1.6 to 1.8 times too high for five of nine films with much La or Zr, and only 0.4 to 0.6 of the four highest measured constants, those of Nb₂O₅, SrTa₂O₆, LaLuO₃ and a bismuth borate.", "electronic_dielectric_constant": 2.73, "static_dielectric_constant": 8.53, "mean_born_charges_e": {"Al": 2.82, "O": -1.79, "Si": 3.24}}, "run_times": ["r²SCAN+rVV10 relaxation, perturbation theory with a field and Allen–Feldman sums in our DFT code (98 atoms): 332 s on 16 vCPUs (AMD EPYC)."]}